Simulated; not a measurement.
{"series": "A molecule breaks one of a surface atom's bonds (the etchant: HF; the surface: Si(100)-(2×1), with one H on each dimer atom; the site: 1; the bond: to *SiH (a dimer bond); the atom's end groups: F; the atom's bonds to the solid: 3)", "what_changes": "the proton's relay", "about": "These values are gathered from the members' own records, and the series may have further members that aren't given here. A pair of members is compared in the methods that have both. The methods disagree on it if two put it in opposite orders, each by more than any stated margin, and it's otherwise too close to tell if one is within that margin. Signs are counted likewise. A percentage is null where the mean size is within the margin. Agreement between methods doesn't show that they're right.", "quantities": [{"quantity": "the barrier from the lowest earlier minimum on the surface to the saddle, in eV", "methods_and_checks": ["Plane-wave PAW DFT on slabs in the DFT code, with no zero-point terms. A learned potential proposed the structures, r²SCAN+rVV10 converged them, and any other method is a single point on those. Where 17 saddles from the same search were set against experiments, mostly for small molecules on silicon and metals, r²SCAN+rVV10's energy from the gas was off by 0.38 eV on average (70% of their mean size), and too low in 16. Against seven measured activation energies of eliminations from silanes, halodisilanes and germanes in the gas, r²SCAN+rVV10 with zero-point terms was off by 0.18 eV on average (8%), and missed our mark on the changes between like reactions (0.28 eV off, or about 100% of their mean size). On those molecules ωB97M-V (7%) and CCSD(T) (5%) met our marks. The highest step of one atom's removal didn't predict the measured activation energies of eight whole etches of Si and SiO₂, and missed our mark. Three of those, all by halogens or their atoms, had a stage for which no path to a stable product was found, and the other five were off by 0.8 eV on average (about 80%). RPBE has no dispersion term, so can put a state that dispersion binds, as it does a large adsorbed molecule, far too high. The methods' agreement is therefore also counted without it. A value “on a cluster” is a hybrid's on the slab, corrected to the named method on a cluster that is cut from it, and so isn't independent of that hybrid's."], "members": [{"member": "HF", "note": "Other bonds changed too, so its value isn't this step's. The surface after the step has H84 on the far side of Si52 from the bond that parted."}, {"member": "H₂O", "note": "Its own record lists a doubt.", "r²SCAN+rVV10": 1.09, "CCSD(T) on a cluster": 1.34, "HSE06-D3(BJ)": 1.16, "rev-vdW-DF2": 1.12, "RPBE": 1.42, "ωB97M-V": 1.21}, {"member": "NH₃", "note": "Only a later part of the step has a saddle."}, {"member": "none", "note": "Its own record lists a doubt.", "r²SCAN+rVV10": 1.46, "CCSD(T) on a cluster": 1.74, "HSE06-D3(BJ)": 1.55, "rev-vdW-DF2": 1.4, "RPBE": 1.48, "ωB97M-V": 1.61}], "agreement": {"margin": 0.03, "all methods but CCSD(T) on a cluster and RPBE": {"on_each_member's_sign": {"agree": 2, "disagree": 0}, "on_each_pair's_order": {"agree": 1, "disagree": 0}}, "all methods": {"on_each_member's_sign": {"agree": 2, "disagree": 0}, "on_each_pair's_order": {"agree": 1, "disagree": 0}}, "HSE06-D3(BJ) against r²SCAN+rVV10": {"on_each_member's_sign": {"agree": 2, "disagree": 0}, "on_each_pair's_order": {"agree": 1, "disagree": 0}, "mean_difference": 0.08, "mean_absolute_difference_as_percent_of_the_mean_size": 6.3, "mean_absolute_difference_in_changes_between_members_as_percent_of_their_mean_size": 5.4}, "rev-vdW-DF2 against r²SCAN+rVV10": {"on_each_member's_sign": {"agree": 2, "disagree": 0}, "on_each_pair's_order": {"agree": 1, "disagree": 0}, "mean_difference": -0.015, "mean_absolute_difference_as_percent_of_the_mean_size": 3.5, "mean_absolute_difference_in_changes_between_members_as_percent_of_their_mean_size": 24.3}, "ωB97M-V against r²SCAN+rVV10": {"on_each_member's_sign": {"agree": 2, "disagree": 0}, "on_each_pair's_order": {"agree": 1, "disagree": 0}, "mean_difference": 0.135, "mean_absolute_difference_as_percent_of_the_mean_size": 10.6, "mean_absolute_difference_in_changes_between_members_as_percent_of_their_mean_size": 8.1}, "CCSD(T) on a cluster against r²SCAN+rVV10": {"on_each_member's_sign": {"agree": 2, "disagree": 0}, "on_each_pair's_order": {"agree": 1, "disagree": 0}, "mean_difference": 0.265, "mean_absolute_difference_as_percent_of_the_mean_size": 20.8, "mean_absolute_difference_in_changes_between_members_as_percent_of_their_mean_size": 8.1}, "RPBE against r²SCAN+rVV10": {"on_each_member's_sign": {"agree": 2, "disagree": 0}, "on_each_pair's_order": {"agree": 1, "disagree": 0}, "mean_difference": 0.175, "mean_absolute_difference_as_percent_of_the_mean_size": 13.7, "mean_absolute_difference_in_changes_between_members_as_percent_of_their_mean_size": 83.8}}}, {"quantity": "the largest rise on the whole way from the reactants to the products, any desorption included, in eV", "methods_and_checks": ["Plane-wave PAW DFT on slabs in the DFT code, with no zero-point terms. A learned potential proposed the structures, r²SCAN+rVV10 converged them, and any other method is a single point on those. Where 17 saddles from the same search were set against experiments, mostly for small molecules on silicon and metals, r²SCAN+rVV10's energy from the gas was off by 0.38 eV on average (70% of their mean size), and too low in 16. Against seven measured activation energies of eliminations from silanes, halodisilanes and germanes in the gas, r²SCAN+rVV10 with zero-point terms was off by 0.18 eV on average (8%), and missed our mark on the changes between like reactions (0.28 eV off, or about 100% of their mean size). On those molecules ωB97M-V (7%) and CCSD(T) (5%) met our marks. The highest step of one atom's removal didn't predict the measured activation energies of eight whole etches of Si and SiO₂, and missed our mark. Three of those, all by halogens or their atoms, had a stage for which no path to a stable product was found, and the other five were off by 0.8 eV on average (about 80%). RPBE has no dispersion term, so can put a state that dispersion binds, as it does a large adsorbed molecule, far too high. The methods' agreement is therefore also counted without it. A value “on a cluster” is a hybrid's on the slab, corrected to the named method on a cluster that is cut from it, and so isn't independent of that hybrid's."], "members": [{"member": "HF", "note": "Other bonds changed too, so its value isn't this step's. The surface after the step has H84 on the far side of Si52 from the bond that parted."}, {"member": "H₂O", "note": "Its own record lists a doubt.", "r²SCAN+rVV10": 1.09, "CCSD(T) on a cluster": 1.34, "HSE06-D3(BJ)": 1.16, "rev-vdW-DF2": 1.12, "RPBE": 1.42, "ωB97M-V": 1.21}, {"member": "NH₃", "note": "Only a later part of the step has a saddle."}, {"member": "none", "note": "Its own record lists a doubt.", "r²SCAN+rVV10": 1.46, "CCSD(T) on a cluster": 1.74, "HSE06-D3(BJ)": 1.55, "rev-vdW-DF2": 1.4, "RPBE": 1.48, "ωB97M-V": 1.61}], "agreement": {"margin": 0.03, "all methods but CCSD(T) on a cluster and RPBE": {"on_each_member's_sign": {"agree": 2, "disagree": 0}, "on_each_pair's_order": {"agree": 1, "disagree": 0}}, "all methods": {"on_each_member's_sign": {"agree": 2, "disagree": 0}, "on_each_pair's_order": {"agree": 1, "disagree": 0}}, "HSE06-D3(BJ) against r²SCAN+rVV10": {"on_each_member's_sign": {"agree": 2, "disagree": 0}, "on_each_pair's_order": {"agree": 1, "disagree": 0}, "mean_difference": 0.08, "mean_absolute_difference_as_percent_of_the_mean_size": 6.3, "mean_absolute_difference_in_changes_between_members_as_percent_of_their_mean_size": 5.4}, "rev-vdW-DF2 against r²SCAN+rVV10": {"on_each_member's_sign": {"agree": 2, "disagree": 0}, "on_each_pair's_order": {"agree": 1, "disagree": 0}, "mean_difference": -0.015, "mean_absolute_difference_as_percent_of_the_mean_size": 3.5, "mean_absolute_difference_in_changes_between_members_as_percent_of_their_mean_size": 24.3}, "ωB97M-V against r²SCAN+rVV10": {"on_each_member's_sign": {"agree": 2, "disagree": 0}, "on_each_pair's_order": {"agree": 1, "disagree": 0}, "mean_difference": 0.135, "mean_absolute_difference_as_percent_of_the_mean_size": 10.6, "mean_absolute_difference_in_changes_between_members_as_percent_of_their_mean_size": 8.1}, "CCSD(T) on a cluster against r²SCAN+rVV10": {"on_each_member's_sign": {"agree": 2, "disagree": 0}, "on_each_pair's_order": {"agree": 1, "disagree": 0}, "mean_difference": 0.265, "mean_absolute_difference_as_percent_of_the_mean_size": 20.8, "mean_absolute_difference_in_changes_between_members_as_percent_of_their_mean_size": 8.1}, "RPBE against r²SCAN+rVV10": {"on_each_member's_sign": {"agree": 2, "disagree": 0}, "on_each_pair's_order": {"agree": 1, "disagree": 0}, "mean_difference": 0.175, "mean_absolute_difference_as_percent_of_the_mean_size": 13.7, "mean_absolute_difference_in_changes_between_members_as_percent_of_their_mean_size": 83.8}}}, {"quantity": "the saddle's energy from the gas, in eV", "methods_and_checks": ["Plane-wave PAW DFT on slabs in the DFT code, with no zero-point terms. A learned potential proposed the structures, r²SCAN+rVV10 converged them, and any other method is a single point on those. Where 17 saddles from the same search were set against experiments, mostly for small molecules on silicon and metals, r²SCAN+rVV10's energy from the gas was off by 0.38 eV on average (70% of their mean size), and too low in 16. Against seven measured activation energies of eliminations from silanes, halodisilanes and germanes in the gas, r²SCAN+rVV10 with zero-point terms was off by 0.18 eV on average (8%), and missed our mark on the changes between like reactions (0.28 eV off, or about 100% of their mean size). On those molecules ωB97M-V (7%) and CCSD(T) (5%) met our marks. The highest step of one atom's removal didn't predict the measured activation energies of eight whole etches of Si and SiO₂, and missed our mark. Three of those, all by halogens or their atoms, had a stage for which no path to a stable product was found, and the other five were off by 0.8 eV on average (about 80%). RPBE has no dispersion term, so can put a state that dispersion binds, as it does a large adsorbed molecule, far too high. The methods' agreement is therefore also counted without it. A value “on a cluster” is a hybrid's on the slab, corrected to the named method on a cluster that is cut from it, and so isn't independent of that hybrid's."], "members": [{"member": "HF", "note": "Other bonds changed too, so its value isn't this step's. The surface after the step has H84 on the far side of Si52 from the bond that parted."}, {"member": "H₂O", "note": "Its own record lists a doubt.", "r²SCAN+rVV10": 0.17, "CCSD(T) on a cluster": 0.53, "HSE06-D3(BJ)": 0.34, "rev-vdW-DF2": 0.29, "RPBE": 1.14, "ωB97M-V": 0.35}, {"member": "NH₃", "note": "Only a later part of the step has a saddle."}, {"member": "none", "note": "Its own record lists a doubt.", "r²SCAN+rVV10": 1.08, "CCSD(T) on a cluster": 1.39, "HSE06-D3(BJ)": 1.22, "rev-vdW-DF2": 1.06, "RPBE": 1.42, "ωB97M-V": 1.23}], "agreement": {"margin": 0.03, "all methods but CCSD(T) on a cluster and RPBE": {"on_each_member's_sign": {"agree": 2, "disagree": 0}, "on_each_pair's_order": {"agree": 1, "disagree": 0}}, "all methods": {"on_each_member's_sign": {"agree": 2, "disagree": 0}, "on_each_pair's_order": {"agree": 1, "disagree": 0}}, "HSE06-D3(BJ) against r²SCAN+rVV10": {"on_each_member's_sign": {"agree": 2, "disagree": 0}, "on_each_pair's_order": {"agree": 1, "disagree": 0}, "mean_difference": 0.155, "mean_absolute_difference_as_percent_of_the_mean_size": 24.8, "mean_absolute_difference_in_changes_between_members_as_percent_of_their_mean_size": 3.3}, "rev-vdW-DF2 against r²SCAN+rVV10": {"on_each_member's_sign": {"agree": 2, "disagree": 0}, "on_each_pair's_order": {"agree": 1, "disagree": 0}, "mean_difference": 0.05, "mean_absolute_difference_as_percent_of_the_mean_size": 11.2, "mean_absolute_difference_in_changes_between_members_as_percent_of_their_mean_size": 15.4}, "ωB97M-V against r²SCAN+rVV10": {"on_each_member's_sign": {"agree": 2, "disagree": 0}, "on_each_pair's_order": {"agree": 1, "disagree": 0}, "mean_difference": 0.165, "mean_absolute_difference_as_percent_of_the_mean_size": 26.4, "mean_absolute_difference_in_changes_between_members_as_percent_of_their_mean_size": 3.3}, "CCSD(T) on a cluster against r²SCAN+rVV10": {"on_each_member's_sign": {"agree": 2, "disagree": 0}, "on_each_pair's_order": {"agree": 1, "disagree": 0}, "mean_difference": 0.335, "mean_absolute_difference_as_percent_of_the_mean_size": 53.6, "mean_absolute_difference_in_changes_between_members_as_percent_of_their_mean_size": 5.5}, "RPBE against r²SCAN+rVV10": {"on_each_member's_sign": {"agree": 2, "disagree": 0}, "on_each_pair's_order": {"agree": 1, "disagree": 0}, "mean_difference": 0.655, "mean_absolute_difference_as_percent_of_the_mean_size": 104.8, "mean_absolute_difference_in_changes_between_members_as_percent_of_their_mean_size": 69.2}}}, {"quantity": "the adsorption energy, in eV", "methods_and_checks": ["Plane-wave PAW DFT on slabs in the DFT code, with no zero-point terms. A learned potential proposed the structures, r²SCAN+rVV10 converged them, and any other method is a single point on those. Where 17 saddles from the same search were set against experiments, mostly for small molecules on silicon and metals, r²SCAN+rVV10's energy from the gas was off by 0.38 eV on average (70% of their mean size), and too low in 16. Against seven measured activation energies of eliminations from silanes, halodisilanes and germanes in the gas, r²SCAN+rVV10 with zero-point terms was off by 0.18 eV on average (8%), and missed our mark on the changes between like reactions (0.28 eV off, or about 100% of their mean size). On those molecules ωB97M-V (7%) and CCSD(T) (5%) met our marks. The highest step of one atom's removal didn't predict the measured activation energies of eight whole etches of Si and SiO₂, and missed our mark. Three of those, all by halogens or their atoms, had a stage for which no path to a stable product was found, and the other five were off by 0.8 eV on average (about 80%). RPBE has no dispersion term, so can put a state that dispersion binds, as it does a large adsorbed molecule, far too high. The methods' agreement is therefore also counted without it. A value “on a cluster” is a hybrid's on the slab, corrected to the named method on a cluster that is cut from it, and so isn't independent of that hybrid's."], "members": [{"member": "HF", "note": "Its own record lists a doubt. The surface after the step has H84 on the far side of Si52 from the bond that parted.", "r²SCAN+rVV10": -0.73, "rev-vdW-DF2": -0.65, "RPBE": -0.26}, {"member": "H₂O", "note": "Its own record lists a doubt.", "r²SCAN+rVV10": -0.91, "CCSD(T) on a cluster": -0.81, "HSE06-D3(BJ)": -0.81, "rev-vdW-DF2": -0.83, "RPBE": -0.28, "ωB97M-V": -0.86}, {"member": "NH₃", "note": "Its own record lists a doubt. Its path starts with one bond already parted, for which no saddle was located.", "r²SCAN+rVV10": -1.08, "CCSD(T) on a cluster": -0.89, "HSE06-D3(BJ)": -0.93, "rev-vdW-DF2": -0.97, "RPBE": -0.15, "ωB97M-V": -0.99}, {"member": "none", "note": "Its own record lists a doubt.", "r²SCAN+rVV10": -0.39, "CCSD(T) on a cluster": -0.35, "HSE06-D3(BJ)": -0.33, "rev-vdW-DF2": -0.34, "RPBE": -0.07, "ωB97M-V": -0.38}]}, {"quantity": "the reaction energy, in eV", "methods_and_checks": ["Plane-wave PAW DFT on slabs in the DFT code, with no zero-point terms. A learned potential proposed the structures, r²SCAN+rVV10 converged them, and any other method is a single point on those. Where 17 saddles from the same search were set against experiments, mostly for small molecules on silicon and metals, r²SCAN+rVV10's energy from the gas was off by 0.38 eV on average (70% of their mean size), and too low in 16. Against seven measured activation energies of eliminations from silanes, halodisilanes and germanes in the gas, r²SCAN+rVV10 with zero-point terms was off by 0.18 eV on average (8%), and missed our mark on the changes between like reactions (0.28 eV off, or about 100% of their mean size). On those molecules ωB97M-V (7%) and CCSD(T) (5%) met our marks. The highest step of one atom's removal didn't predict the measured activation energies of eight whole etches of Si and SiO₂, and missed our mark. Three of those, all by halogens or their atoms, had a stage for which no path to a stable product was found, and the other five were off by 0.8 eV on average (about 80%). RPBE has no dispersion term, so can put a state that dispersion binds, as it does a large adsorbed molecule, far too high. The methods' agreement is therefore also counted without it. A value “on a cluster” is a hybrid's on the slab, corrected to the named method on a cluster that is cut from it, and so isn't independent of that hybrid's. A relay comes back unchanged, so it can't change this energy. Any differences here only show which forms of the surface and the product each case's search found."], "members": [{"member": "HF", "note": "Its own record lists a doubt. It's to the lowest product found. The path's own is +0.37 eV in r²SCAN+rVV10.", "r²SCAN+rVV10": -1.59, "CCSD(T) on a cluster": -1.57, "HSE06-D3(BJ)": -1.38, "rev-vdW-DF2": -1.43, "RPBE": -0.97, "ωB97M-V": -1.64}, {"member": "H₂O", "note": "Its own record lists a doubt.", "r²SCAN+rVV10": -1.59, "CCSD(T) on a cluster": -1.57, "HSE06-D3(BJ)": -1.38, "rev-vdW-DF2": -1.43, "RPBE": -0.97, "ωB97M-V": -1.64}, {"member": "NH₃", "note": "Its own record lists a doubt.", "r²SCAN+rVV10": -1.59, "CCSD(T) on a cluster": -1.57, "HSE06-D3(BJ)": -1.38, "rev-vdW-DF2": -1.43, "RPBE": -0.97, "ωB97M-V": -1.64}, {"member": "none", "note": "Its own record lists a doubt.", "r²SCAN+rVV10": -1.59, "CCSD(T) on a cluster": -1.57, "HSE06-D3(BJ)": -1.38, "rev-vdW-DF2": -1.43, "RPBE": -0.97, "ωB97M-V": -1.64}], "agreement": {"margin": 0.03, "all methods but CCSD(T) on a cluster and RPBE": {"on_each_member's_sign": {"agree": 4, "disagree": 0}, "on_each_pair's_order": {"agree": 0, "disagree": 0, "too_close_to_tell": 6}}, "all methods": {"on_each_member's_sign": {"agree": 4, "disagree": 0}, "on_each_pair's_order": {"agree": 0, "disagree": 0, "too_close_to_tell": 6}}, "HSE06-D3(BJ) against r²SCAN+rVV10": {"on_each_member's_sign": {"agree": 4, "disagree": 0}, "on_each_pair's_order": {"agree": 0, "disagree": 0, "too_close_to_tell": 6}, "mean_difference": 0.21, "mean_absolute_difference_as_percent_of_the_mean_size": 13.2, "mean_absolute_difference_in_changes_between_members_as_percent_of_their_mean_size": null}, "rev-vdW-DF2 against r²SCAN+rVV10": {"on_each_member's_sign": {"agree": 4, "disagree": 0}, "on_each_pair's_order": {"agree": 0, "disagree": 0, "too_close_to_tell": 6}, "mean_difference": 0.16, "mean_absolute_difference_as_percent_of_the_mean_size": 10.1, "mean_absolute_difference_in_changes_between_members_as_percent_of_their_mean_size": null}, "ωB97M-V against r²SCAN+rVV10": {"on_each_member's_sign": {"agree": 4, "disagree": 0}, "on_each_pair's_order": {"agree": 0, "disagree": 0, "too_close_to_tell": 6}, "mean_difference": -0.05, "mean_absolute_difference_as_percent_of_the_mean_size": 3.1, "mean_absolute_difference_in_changes_between_members_as_percent_of_their_mean_size": null}, "CCSD(T) on a cluster against r²SCAN+rVV10": {"on_each_member's_sign": {"agree": 4, "disagree": 0}, "on_each_pair's_order": {"agree": 0, "disagree": 0, "too_close_to_tell": 6}, "mean_difference": 0.02, "mean_absolute_difference_as_percent_of_the_mean_size": 1.3, "mean_absolute_difference_in_changes_between_members_as_percent_of_their_mean_size": null}, "RPBE against r²SCAN+rVV10": {"on_each_member's_sign": {"agree": 4, "disagree": 0}, "on_each_pair's_order": {"agree": 0, "disagree": 0, "too_close_to_tell": 6}, "mean_absolute_difference_as_percent_of_the_mean_size": 39.0, "mean_absolute_difference_in_changes_between_members_as_percent_of_their_mean_size": null}}}]}